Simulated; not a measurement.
{"molecule": "Si2F6", "what": "The cross section and rate for the ionisation of hexafluorodisilane by electrons, with its polarisability, in the gas", "formula": "F6Si2", "smiles": "F[Si](F)(F)[Si](F)(F)F", "about": "Each species is calculated as one molecule in vacuum, in its lowest form found. Molecules are chosen to fill series, and some have never been made.", "series": ["The ions of disilanes, in the gas"], "method": {"structure": "The lowest form found of the neutral, a singlet, from starts that the learned potential OrbMol-v2 proposed. It was relaxed in ωB97X-D3(BJ), in PySCF.", "cross_section": "The binary-encounter-Bethe (BEB) model of Kim and Rudd (Phys. Rev. A 50, 3954), a formula with no fitted constant, on the binding and kinetic energies of Hartree–Fock orbitals from PySCF 2.15.1. Those are in def2-TZVP. The level with the largest share (95%) of the orbital that ωB97X-D3(BJ)'s ion lacks is moved to ωB97M-V's vertical ionisation energy, as is any that lies above that, and the others keep Hartree–Fock's energies, which are often too deep. The rates depend strongly on those levels, so they're rougher than the peak. It's the total over all the ions that a collision gives, but leaves out excitation followed by autoionisation. Orbitals of like energies are listed together. Atoms beyond Ne have that basis uncontracted, and SBKJC core potentials, after Huo and Kim (Chem. Phys. Lett. 319, 576). Ionisation from those cores is left out.", "on_G₀W₀'s_levels": "The same sum, on ωB97X-D3(BJ)'s orbitals in that basis, with their binding energies from PySCF's G₀W₀ (density-fitted, by analytic continuation), and with no level moved. Each estimates a band of the photoelectron spectrum, without spin–orbit coupling, though beyond about 20 eV a real band often breaks up into satellites. Levels that DFT puts deeper than 40 eV only keep DFT's energies, and are marked so. A level's make-up is Löwdin's, in the free atoms' orbitals.", "dipole_and_polarisability": "ωB97M-V without its VV10 term, in PySCF, with all electrons in x2c-TZVPPall and diffuse functions. The polarisability is the electronic part alone, from the dipole in small static fields."}, "checks_against_measurements": ["On 13 measured peak cross sections of main-group molecules (etchants, CO2 and halides of Si, Ga, Ge and Sn), BEB on Hartree–Fock's levels is off by a mean of 1.54 Å² (20.6%), and it misses the limits that were set beforehand (20% in values, 50% in their differences, and 85% of those with the right sign). Its mean signed error is -9.8%, and its largest is 3.71 Å². Its differences between related molecules are 38% off, and 10 of the 11 that are clearly not zero have the right sign. On those 13, BEB on G₀W₀'s levels is off by 22.7%, and misses the limits too. On 7 more (alcohols, oxides of nitrogen and C2H2), which are too few to judge, the two are off by 12.5% and 20.6%, or 16.1% and 19.5% with a rough value for SiMe4.", "The rates, and the cross sections away from the peak, aren't checked.", "On 240 measured photoelectron bands up to 20 eV, of 50 small closed-shell molecules with no metal (matched in order), G₀W₀ is off by a mean of 0.24 eV (1.6%) and at most 1.0 eV, which passes the limit of 3% that was set beforehand. On 58 measured first bands of closed shells, many with heavy atoms, G₀W₀ is off by a mean of 0.15 eV (1.3%) and at most 0.5 eV, which passes the limit of 3% that was set beforehand. Radicals' aren't checked.", "On 16 measured polarisabilities (of hydrides, halides, three metallocenes and OsO4), ωB97M-V is off by a mean of 0.31 Å³ (3.6%), which passes the limit of 6% that was set beforehand, as do its trends. Its mean signed error is -2.2%, and its largest is 0.93 Å³. Its differences between related molecules are 11% off, and 23 of the 23 that are clearly not zero have the right sign."], "vertical_ionisation_energy_eV": {"ωB97M-V": 12.95, "PBE0-D3(BJ)": 12.77, "r²SCAN-D4": 12.41, "B2GP-PLYP-D3(BJ)": 13.0, "CCSD(T)": 13.16}, "Hartree–Fock_orbitals_[binding_eV,kinetic_eV,electrons]": [[14.2, 43.5, 2, "moved to the ionisation energy"], [18.4, 88.4, 4], [18.8, 85.3, 8], [19.6, 80.8, 10], [20.7, 66.4, 2], [20.9, 77.6, 8], [22.8, 71.6, 2], [23.5, 61.5, 2], [44.6, 102.5, 12], [716.6, 1013.4, 12]], "BEB_cross_section_Å²": {"15 eV": 0.123, "20 eV": 0.561, "30 eV": 3.36, "50 eV": 6.79, "70 eV": 8.37, "100 eV": 9.19, "200 eV": 8.64, "500 eV": 5.8, "1000 eV": 3.72}, "its_peak": {"eV": 120, "Å²": 9.29}, "BEB_rate_coefficient_for_Maxwellian_electrons_m³_per_s": {"kT = 2 eV": {"value": 1.8e-17, "with_the_methods'_highest_and_lowest_ionisation_energies": [1.6e-17, 2.4e-17]}, "kT = 3 eV": {"value": 2.7e-16, "with_the_methods'_highest_and_lowest_ionisation_energies": [2.6e-16, 3.2e-16]}, "kT = 5 eV": {"value": 3.4e-15, "with_the_methods'_highest_and_lowest_ionisation_energies": [3.3e-15, 3.7e-15]}, "kT = 10 eV": {"value": 3.2e-14, "with_the_methods'_highest_and_lowest_ionisation_energies": [3.2e-14, 3.3e-14]}}, "on_G₀W₀'s_levels": {"G₀W₀_levels_[binding_eV,kinetic_eV,electrons,make-up]": [[13.3, 54.3, 2, "48% F 2p, 22% Si 3p"], [16.2, 90.5, 4, "100% F 2p"], [16.7, 86.2, 8, "98% F 2p"], [17.5, 81.0, 10, "97% F 2p"], [18.7, 62.4, 2, "73% F 2p, 25% Si 3p"], [18.9, 78.4, 8, "90% F 2p"], [20.7, 72.1, 2, "80% F 2p"], [21.3, 57.3, 2, "59% F 2p, 23% Si 3s"], [38.5, 104.0, 10, "87% F 2s"], [39.2, 96.4, 2, "82% F 2s"], [674.8, 1012.8, 12, "100% F 1s", "DFT's"]], "BEB_cross_section_Å²": {"15 eV": 0.0849, "20 eV": 1.12, "30 eV": 4.56, "50 eV": 8.39, "70 eV": 10.1, "100 eV": 10.9, "200 eV": 10.0, "500 eV": 6.63, "1000 eV": 4.23}, "its_peak": {"eV": 114, "Å²": 10.9}, "BEB_rate_coefficient_for_Maxwellian_electrons_m³_per_s": {"kT = 2 eV": 2.2e-17, "kT = 3 eV": 3.9e-16, "kT = 5 eV": 4.9e-15, "kT = 10 eV": 4.2e-14}, "agreement": "Its first level, at 13.27 eV, is 2% above ωB97M-V's vertical ionisation energy. Its peak is 18% above that on Hartree–Fock's levels, and its rate at kT = 3 eV is 42% above theirs."}, "in_ωB97M-V": {"dipole_moment_D": 0.0, "mean_polarisability_Å³": 6.8}, "atoms_in_ωB97X-D3(BJ)_Å": "F 0.000 0.000 0.000; Si 0.554 1.201 0.863; F 0.008 1.051 2.338; F -0.009 2.549 0.260; Si 2.873 1.206 0.850; F 3.429 2.407 1.713; F 3.417 1.357 -0.625; F 3.436 -0.142 1.453", "run_times": ["ωB97X-D3(BJ) relaxations of a neutral species, with its vibrations, and its single points in four functionals and with spin–orbit coupling, and its ions at that structure, its Hartree–Fock orbitals and its dipole in small fields, in PySCF (8 atoms): 295 s on 8 vCPUs (AMD EPYC).", "ωB97X-D3(BJ) single points of a neutral and its cation, with the neutral's Hartree–Fock orbitals and G0W0 levels, in PySCF (8 atoms): 106 s on 4 vCPUs (AMD EPYC)."]}